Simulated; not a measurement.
{"what": "The passage of one Ni atom through monolayer h-BN with a four-atom hole (one N and its three neighbours) whose 6 rim atoms are replaced by O.", "series": ["Metals through monolayer h-BN with a four-atom hole (one N and its three neighbours) whose 6 rim atoms are replaced by O (the metal changes)", "Ni through openings in monolayer h-BN (the opening changes)"], "method": "Plane-wave PAW DFT in our DFT code, with a smooth cutoff about 540 eV, Gaussian smearing of 0.01 eV, a dipole correction and a search for lower electronic states at each minimum and top. Structures, and every value that names no other method, are from r²SCAN+rVV10 on Γ alone, at its own lattice constant. The values of HSE06+rVV10, rev-vdW-DF2, RPBE are single points at those structures, and not their own minima or saddles. HSE06's rVV10 has our DFT code's own fitted damping. RPBE has no dispersion. The periodic cell is neutral, with one guest, and the sheet free-standing, with no substrate, metal film or field. Energies are static, with no zero-point or thermal terms, and with collinear spin and no spin–orbit coupling.", "search": "The learned potential PET-MAD-S 1.6 proposed the structures: it dropped the atom on up to ten spots of each face (or of one, where they're alike) and put it at 16 random places in the sheet, all within 3.1 Å of the defect's middle. The minima and tops given here were then relaxed in r²SCAN+rVV10, with every atom free and the cell fixed, the tops by a climbing elastic band. The atom was also dropped into the widest channel, and straight over the potential's best landing, in r²SCAN+rVV10 itself. The path is the lowest over all those hops, which may be joined through copies by symmetry. Hops that looked far lower than the highest weren't climbed. No path was tried on which the atom stays behind in place of one of the sheet's, so a lower route may exist.", "lab_check": "The barriers are unchecked, as we found no measured one for a metal's passage through a known opening. Against related measurements, mostly on supported sheets or bulk crystals, r²SCAN+rVV10 missed two of our marks. Taking a top under the free atom's energy plus 0.3 eV as passable, it gave 4 of 5 reported outcomes (3 of them inferred with DFT's help), but not the only one that was blocked, Au at bilayer silica. For K on graphene it gave a binding 46% (0.46 eV) stronger, and a height just over 7% lower, than those on graphite, against marks of 25% and 7%. It met our marks on 6 bond lengths in graphene's holes (1.2% off on average; 4 are EXAFS fits of N-doped carbon powders) and on adatoms' sites and magnetism (5 of 6 right, but not Co's site).", "known_errors": "The search can miss a lower path or minimum. A second one, with other random starts and twice the effort, moved 5 of 58 random cases' barriers by over 0.1 eV: one down by 0.4 eV (53%), and four up by 8 to 14%. Another learned potential led DFT to a barrier over 0.1 eV lower in 2 of 27 (by 4 to 5%), and to such a deeper minimum in 1 of 28 (by 7% of its binding). Cells about twice as large moved 10 barriers by 0.05 eV on average (1.5% of their mean, but 45% of the smallest), and their binding energies by up to 7%, though the cases that depend most on the k-mesh weren't among them. In 4 cases VASP, on the same structures, differed by up to 0.02 eV in the barrier (at most 8%) and up to 0.13 eV in the binding energy (29% of that one).", "definitions": "A minimum counts if the guest has pulled none of the sheet's atoms from its place and lies within 3.9 Å of the defect's axis, or else only where no other was found. A landing is the lowest such one that an atom dropped from that side relaxed into, which can lie within the sheet, or at which the proposed paths stopped at over 0.5 Å from the middle on that side, if the way from there has the same top. A barrier is the path's top over that landing, so it leaves out the energy to get away again afterwards. The binding energy is the free atom's and the empty sheet's, less that of the deepest minimum that counts, which needn't lie on the path. A height is over the sheet's middle plane, as that lies about the atom. The solid metal is fcc Ni.", "empty_sheet": {"cell": "B33O6N29", "unstrained_lattice_constant_A": 2.499, "faces_are_alike": true, "widest_straight_channel_radius_to_the_nuclei_A": 2.56, "buckling_A": 0.01, "cell_moment_muB": {"r²SCAN+rVV10": 0.0, "HSE06+rVV10": 0.0, "rev-vdW-DF2": 0.0, "RPBE": 0.0}, "highest_filled_and_lowest_empty_level_from_the_upper_vacuum_eV": {"r²SCAN+rVV10": [-6.24, -0.85], "HSE06+rVV10": [-6.8, -1.04]}, "about": "This is the lowest form that was found from starts near the plain cut. One whose atoms have hopped to other sites could be lower.", "largest_move_as_the_opening_relaxed_A": 0.1}, "free_atom_moment_muB": {"r²SCAN+rVV10": 2.0, "HSE06+rVV10": 2.0, "rev-vdW-DF2": 2.0, "RPBE": 2.0}, "energies": {"barrier_from_above_eV": {"r²SCAN+rVV10": 0.53, "HSE06+rVV10": 0.45, "rev-vdW-DF2": 0.31, "RPBE": 0.62}, "binding_energy_eV": {"r²SCAN+rVV10": 0.71, "HSE06+rVV10": 0.5, "rev-vdW-DF2": 0.53, "RPBE": -0.04}, "top_over_the_free_atom_eV": {"r²SCAN+rVV10": -0.18, "HSE06+rVV10": -0.05, "rev-vdW-DF2": -0.22, "RPBE": 0.66}, "deepest_minimum_over_the_solid_metal_eV": {"r²SCAN+rVV10": 4.14}, "top_over_the_solid_metal_eV": {"r²SCAN+rVV10": 4.67}, "deepest_minimum_over_an_adatom_on_the_perfect_sheet_eV": {"r²SCAN+rVV10": -0.05, "HSE06+rVV10": -0.27, "rev-vdW-DF2": 0.59, "RPBE": 0.47}, "top_over_an_adatom_on_the_perfect_sheet_eV": {"r²SCAN+rVV10": 0.48, "HSE06+rVV10": 0.19, "rev-vdW-DF2": 0.89, "RPBE": 1.09}}, "agreement": {"barrier_from_above": "The 4 functionals span 0.31 eV (58% of r²SCAN+rVV10's value), and agree on the sign.", "binding_energy": "The 4 functionals span 0.75 eV (106% of r²SCAN+rVV10's value), and differ in sign.", "top_over_the_free_atom": "The 4 functionals span 0.88 eV (489% of r²SCAN+rVV10's value), and differ in sign."}, "rates": {"about": "log₁₀ of the passages a second of an atom at the upper landing, by Arrhenius's law with an assumed, and not calculated, attempt frequency of 10¹³ per second. It leaves out getting away on the far side, and the atom's leaving by easier ways.", "at_100_C": {"r²SCAN+rVV10": 5.8, "HSE06+rVV10": 6.9, "rev-vdW-DF2": 8.8, "RPBE": 4.6, "spread_in_decades": 4.2}, "at_400_C": {"r²SCAN+rVV10": 9.0, "HSE06+rVV10": 9.6, "rev-vdW-DF2": 10.7, "RPBE": 8.4, "spread_in_decades": 2.3}}, "landing_from_above": {"height_A": 1.52, "nearest_neighbours_A": {"O": [2.13, 2.13]}, "guest_hirshfeld_moment_muB": 1.83, "guest_bader_charge_e": 0.05, "largest_move_of_a_sheet_atom_A": 0.07, "cell_moment_muB": {"r²SCAN+rVV10": 2.0, "HSE06+rVV10": 2.0, "rev-vdW-DF2": 2.0, "RPBE": 2.0}, "highest_filled_and_lowest_empty_level_from_the_upper_vacuum_eV": {"r²SCAN+rVV10": [-3.24, -1.76], "HSE06+rVV10": [-3.35, -1.66]}}, "top_of_the_path": {"height_A": -0.0, "nearest_neighbours_A": {"O": [2.08, 2.08]}, "guest_hirshfeld_moment_muB": 1.53, "guest_bader_charge_e": 0.24, "largest_move_of_a_sheet_atom_A": 0.04, "cell_moment_muB": {"r²SCAN+rVV10": 2.0, "HSE06+rVV10": 2.0, "rev-vdW-DF2": 0.4, "RPBE": 1.11}, "highest_filled_and_lowest_empty_level_from_the_upper_vacuum_eV": {"r²SCAN+rVV10": [-1.89, -1.17], "HSE06+rVV10": [-1.99, -1.36]}, "energy_of_bending_the_sheet_alone_eV": 0.08}, "path": {"about": "From above to below, in r²SCAN+rVV10. Energies count from the landing from above, and the images' include the smearing's entropy.", "steps": [{"minimum_eV": 0.0, "height_A": 1.52, "nearest_neighbours_A": {"O": [2.13, 2.13]}}, {"hop": "climbed", "top_eV": 0.53, "images_height_A": [1.52, 1.27, 0.72, -0.0, -0.62, -1.19, -1.52], "images_eV": [0.0, 0.06, 0.27, 0.53, 0.32, 0.08, 0.0], "images_cell_moment_muB": [2.0, 2.0, 2.0, 2.0, 2.0, 2.0, 2.0]}, {"minimum_eV": 0.0, "height_A": -1.52, "nearest_neighbours_A": {"O": [2.13, 2.13]}}], "crosses_this_far_from_the_axis_A": 0.6}, "structures": {"about": "Cartesian positions in Å, from r²SCAN+rVV10, of the guest and of 24 of the sheet's atoms about its way.", "cell": [[14.996, 0.0, 0.0], [-7.498, 12.987, 0.0], [0.0, 0.0, 14.0]], "empty": ["B -2.44 2.88 0.00", "O -1.20 2.26 0.00", "B 1.28 -3.55 0.00", "N 2.50 -4.32 0.00", "O 1.35 -2.17 0.00", "O 2.56 -0.09 0.00", "B 0.00 2.93 0.00", "O 1.20 2.26 0.00", "N 0.00 4.36 0.00", "B 2.53 -1.46 0.00", "N 3.78 -2.18 0.00", "B 3.71 0.67 0.00", "N 4.99 -0.01 0.00", "B 2.44 2.88 0.00", "N 3.68 2.13 0.00", "N 2.49 4.33 0.00", "N -3.78 -2.18 0.00", "B -3.71 0.67 0.00", "O -2.56 -0.09 0.00", "N -3.68 2.13 0.00", "B -1.28 -3.55 0.00", "N 0.00 -4.25 0.00", "B -2.53 -1.46 0.00", "O -1.35 -2.17 0.00"], "landing_from_above": ["Ni 1.31 0.76 1.52", "B -2.44 2.88 -0.02", "O -1.20 2.26 -0.04", "B 1.27 -3.56 -0.02", "N 2.50 -4.32 0.00", "O 1.35 -2.17 -0.04", "O 2.55 -0.08 0.01", "B -0.02 2.93 0.00", "O 1.20 2.25 0.01", "N 0.00 4.36 0.01", "B 2.53 -1.48 0.00", "N 3.77 -2.18 0.01", "B 3.73 0.68 0.02", "N 4.99 -0.01 0.01", "B 2.45 2.89 0.02", "N 3.69 2.13 -0.03", "N 2.49 4.33 0.01", "N -3.78 -2.18 0.01", "B -3.71 0.67 -0.03", "O -2.56 -0.09 -0.06", "N -3.69 2.13 -0.03", "B -1.28 -3.55 -0.03", "N 0.00 -4.26 -0.03", "B -2.53 -1.46 -0.04", "O -1.35 -2.17 -0.06"], "top_of_the_path": ["Ni 0.51 0.30 0.00", "B -2.45 2.89 0.00", "O -1.21 2.28 0.00", "B 1.28 -3.57 0.00", "N 2.51 -4.33 0.00", "O 1.37 -2.18 0.00", "O 2.56 -0.11 0.00", "B -0.02 2.96 0.00", "O 1.18 2.27 0.00", "N 0.00 4.38 0.00", "B 2.55 -1.50 0.00", "N 3.79 -2.19 0.00", "B 3.72 0.67 0.00", "N 4.99 -0.01 0.00", "B 2.44 2.89 0.00", "N 3.68 2.12 0.00", "N 2.49 4.33 0.00", "N -3.77 -2.18 0.00", "B -3.71 0.67 0.00", "O -2.56 -0.08 0.00", "N -3.69 2.13 0.00", "B -1.28 -3.55 0.00", "N 0.00 -4.26 0.00", "B -2.53 -1.46 0.00", "O -1.35 -2.17 0.00"]}, "run_times": ["relaxation with r²SCAN+rVV10 in our DFT code (2 atoms): 4 s on 8 vCPUs (AMD EPYC).", "starting structures, relaxed by the learned potential PET-MAD-S 1.6 (68 atoms): 58 s on 4 vCPUs (AMD EPYC).", "r²SCAN+rVV10 relaxations in our DFT code, with searches for lower electronic states, 9 runs (68 to 69 atoms): 30 to 383 s each on 16 vCPUs (AMD EPYC, Intel Xeon).", "a search for resting places and paths, by the learned potential PET-MAD-S 1.6 (69 atoms): 99 s on 8 vCPUs (Intel Xeon).", "r²SCAN+rVV10 climbing elastic band in our DFT code, with a search for lower electronic states at its top (69 atoms): 2,244 s on 16 vCPUs (AMD EPYC).", "single points in our DFT code, with searches for lower electronic states, by r²SCAN+rVV10, rev-vdW-DF2, RPBE, 4 runs (1 to 69 atoms): 61 to 412 s each on 16 vCPUs (AMD EPYC).", "HSE06+rVV10 single point in our DFT code, started from r²SCAN+rVV10's, with searches for lower electronic states, 3 runs (1 to 69 atoms): 26 to 35 s each on one H200.", "single points in our DFT code, with searches for lower electronic states, by r²SCAN+rVV10 (68 atoms): 33 s on 16 vCPUs (AMD EPYC).", "HSE06+rVV10 single point in our DFT code, started from r²SCAN+rVV10's, with searches for lower electronic states (68 atoms): 20 s on one H100.", "r²SCAN+rVV10 relaxation of the solid metal in our DFT code (1 atoms): 16 s on 8 vCPUs (AMD EPYC)."]}